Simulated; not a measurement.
{"formula": "ScIn2F6", "space_group": "P-1", "property": "relaxed structure and formation energy", "method": {"name": "r²SCAN", "program": "dft", "known_error": "On oxides and halides in our tests, it missed measured formation enthalpies by 0.07 eV per atom and volumes by 1% on average. Its competing phases and elements may have used any of our builds. Put on one zero, their energies agreed within 0.13 meV per atom in nine of ten, but about one magnetic run in fifty ended in another state."}, "notes": ["A learned potential took the relaxation's first steps, and DFT finished it. No distortion of lower symmetry was looked for, except any that an order of spins or orbitals brings, so the crystal may be unstable against one.", "The hull is built from a list of measured and predicted phases of these elements, in the same method. Most of those were relaxed by a learned potential and then loosely by DFT, which in a few left the potential's cell as it was.", "In our tests the cohesive energies of 22 transition metals missed by 0.4 eV per atom on average, and a compound carries its elements' errors in proportion.", "The states at the Fermi level are averaged over about 0.1 eV.", "A label such as F1 counts that element's sites, in the structure's order.", "The formation energy is relative to hcp Sc (ferromagnetic in r²SCAN, unlike the real metal; the moments lower that metal by about 40 meV per Sc atom), tetragonal In and F₂ molecules.", "Our list of phases has no other structure of this formula, so none was compared."], "caution": "Some of these results are doubtful; see the notes after them.", "structure": {"cell": {"a": 4.938, "b": 5.501, "c": 5.555, "alpha": 83.46, "beta": 77.93, "gamma": 71.95}, "sites": [["Sc", "1a", 0, 0, 0], ["In", "2i", 0.3278, 0.369, 0.3968], ["F", "2i", 0.2391, 0.1515, 0.1526], ["F", "2i", 0.2441, 0.6501, 0.0762], ["F", "2i", 0.271, 0.9822, 0.6639]], "relaxed_in": "r²SCAN", "before_relaxation": {"source": "a calculated one from the Alexandria database", "space_group": "P-1", "cell": {"a": 5.349, "b": 5.391, "c": 5.698, "alpha": 84.98, "beta": 79.24, "gamma": 69.02}, "sites": [["Sc", "1a", 0, 0, 0], ["In", "2i", 0.3216, 0.3703, 0.4073], ["F", "2i", 0.1701, 0.1246, 0.2306], ["F", "2i", 0.2206, 0.6218, 0.0779], ["F", "2i", 0.3078, 0.9921, 0.7138]]}}, "values": {"formation_energy_eV_per_atom": -3.084, "energy_above_hull_meV_per_atom": 57, "cohesive_energy_eV_per_atom": 4.65, "band_gap_eV": 0.0, "states_at_fermi_level_per_eV_per_atom": 0.06, "unenhanced_sommerfeld_coefficient_mJ_per_K2_per_mol_of_atoms": 0.13, "density_g_per_cm3": 4.61, "volume_Å3_per_atom": 15.57, "magnetic_order": "none", "dimensions_of_bonding": 3, "is_polar": false, "nearest_neighbours_Å": {"Sc–F": 1.98, "In–F": 2.1}, "neighbours": {"Sc": "6 F (2 at 1.98, 2 at 2.00 and 2 at 2.05 Å) [ScF₆ octahedron, angles 87 to 93°]", "In": "4 F at 2.10 to 2.51 Å and 2 In at 3.00 and 3.13 Å [InF₄, all to one side, with angles of 66 to 153°; 1 more F at 3.00 Å]", "F1": "1 Sc at 2.00 Å and 1 In at 2.10 Å (Sc–F–In 157°)", "F2": "1 Sc at 1.98 Å and 1 In at 2.24 Å (Sc–F–In 141°)", "F3": "1 Sc at 2.05 Å and 2 In at 2.30 and 2.51 Å"}, "shortest_distances_of_other_pairs_Å": {"Sc–In": 3.71}, "lowest_mixture_of_other_formulas": [{"formula": "InF2", "space_group": "C2/c", "share_of_atoms": 0.5, "formation_energy_eV_per_atom": -2.498, "structure_is_from": "Alexandria"}, {"formula": "ScF3", "space_group": "Pm-3m", "share_of_atoms": 0.444, "formation_energy_eV_per_atom": -4.256, "structure_is_from": "the Materials Project"}, {"formula": "In", "share_of_atoms": 0.056}], "energy_above_that_mixture_meV_per_atom": 57}, "notes_on_the_results": {"notes": ["The crystal's relaxation moved far from the starting structure.", "Through its 6 F, Sc shares corners with 8 In. Through its 4 F, In shares an edge with 1 In, and corners with 4 Sc.", "No lower state came from starting with parallel spins.", "In our runs, under 1% of the halogen-rich crystals that began from a measured structure were metals without moments. So the real crystal may distort, split its valences or take moments, and have a gap, though HSE06 seldom opened one in such a metal's own structure."]}, "run_times": {"relaxation_and_ground_state": ["The learned potential PET-MAD, first guess at the structure, which DFT may not use (9 atoms): 13 s on 4 vCPUs (AMD EPYC).", "r²SCAN single point, 2 runs (9 atoms): 9 s (144 k-points, light settings) and 16 s (80 k-points, spin-polarised) on 4 vCPUs (AMD EPYC).", "r²SCAN single point, 3 runs (9 atoms): from 6 s (144 k-points, spin-polarised, light settings) to 14 s (640 k-points) on 16 vCPUs (AMD EPYC), summing to 27 s.", "r²SCAN relaxation, 3 runs (9 atoms): from 11 s (288 k-points, 4 steps) to 19 s (315 k-points, 10 steps) on 16 vCPUs (AMD EPYC), summing to 48 s.", "r²SCAN single point with band energies (9 atoms, 336 k-points, bands at 814 k-points): 16 s on 16 vCPUs (AMD EPYC).", "Together these used 27 vCPU-minutes."]}}